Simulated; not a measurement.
{"formula": "C14H12BrNO2", "space_group": "Pc", "property": "relaxed structure and formation energy", "method": {"name": "r²SCAN+rVV10", "program": "dft", "known_error": "On molecular and organic crystals with hydrogen in our tests, none with a Hubbard U, it put 14 formation energies 0.1 eV per atom below their measured enthalpies, and made volumes 5% too small, on average. Its competing phases and elements may have used any of our builds. Put on one zero, their energies agreed within 0.13 meV per atom in nine of ten, but about one magnetic run in fifty ended in another state."}, "notes": ["The hull is built from a list of measured and predicted phases of these elements, in the same method. Most of those were relaxed by a learned potential and then loosely by DFT, which in a few left the potential's cell as it was.", "The formation energy leaves out zero-point energy, which matters with so much hydrogen.", "The cohesive energy is relative to free atoms, and not to free molecules.", "An organic compound can lie far above the hull and still keep, since its bonds change only over high barriers.", "The groups are judged by their atoms' distances, and leave out bonds to metals.", "A label such as C1 counts that element's sites, in the structure's order.", "The formation energy is relative to graphite, H₂ molecules, O₂ molecules, N₂ molecules and solid Br₂.", "Our list of phases has no other structure of this formula, so none was compared.", "In a crystal of molecules, the gap in r²SCAN+rVV10 was typically 35 to 45% narrower than by G₀W₀ in our tests."], "structure": {"cell": {"a": 13.982, "b": 6.646, "c": 6.437, "beta": 98.1}, "sites": [["C", "2a", 0, 0.174, 0], ["C", "2a", 0.0059, 0.3266, 0.4046], ["C", "2a", 0.0881, 0.1926, 0.1277], ["C", "2a", 0.0901, 0.2684, 0.3295], ["C", "2a", 0.3812, 0.2199, 0.0448], ["C", "2a", 0.4836, 0.2441, 0.78], ["C", "2a", 0.4903, 0.3014, 0.573], ["C", "2a", 0.5666, 0.1979, 0.9153], ["C", "2a", 0.5786, 0.3165, 0.5027], ["C", "2a", 0.6578, 0.2169, 0.8475], ["C", "2a", 0.6635, 0.276, 0.638], ["C", "2a", 0.7449, 0.1949, 0.9946], ["C", "2a", 0.914, 0.228, 0.0734], ["C", "2a", 0.9179, 0.3068, 0.2763], ["H", "2a", 0.009, 0.3885, 0.5611], ["H", "2a", 0.154, 0.1479, 0.0703], ["H", "2a", 0.3053, 0.248, 0.0544], ["H", "2a", 0.4007, 0.0685, 0.1013], ["H", "2a", 0.4253, 0.331, 0.14], ["H", "2a", 0.4239, 0.3371, 0.4712], ["H", "2a", 0.5636, 0.1511, 0.0755], ["H", "2a", 0.5842, 0.3656, 0.3443], ["H", "2a", 0.7377, 0.1663, 0.1594], ["H", "2a", 0.7996, 0.266, 0.6919], ["H", "2a", 0.8524, 0.3569, 0.3325], ["H", "2a", 0.9969, 0.1169, 0.8415], ["O", "2a", 0.392, 0.2433, 0.8298], ["O", "2a", 0.7483, 0.297, 0.5666], ["N", "2a", 0.8286, 0.2156, 0.9331], ["Br", "2a", 0.2097, 0.2903, 0.5091]], "relaxed_in": "r²SCAN+rVV10", "before_relaxation": {"source": "a measured one from the Crystallography Open Database", "space_group": "Pc", "cell": {"a": 14.068, "b": 6.95, "c": 6.555, "beta": 98.26}, "sites": [["C", "2a", 0, 0.1755, 0], ["C", "2a", 0.0052, 0.3245, 0.3913], ["C", "2a", 0.0862, 0.1909, 0.1271], ["C", "2a", 0.0881, 0.2664, 0.3224], ["C", "2a", 0.3821, 0.2081, 0.0258], ["C", "2a", 0.4868, 0.2414, 0.7709], ["C", "2a", 0.4918, 0.2975, 0.5688], ["C", "2a", 0.5702, 0.2001, 0.9012], ["C", "2a", 0.5791, 0.3162, 0.4995], ["C", "2a", 0.6604, 0.2212, 0.8345], ["C", "2a", 0.6635, 0.2776, 0.6311], ["C", "2a", 0.747, 0.2014, 0.9801], ["C", "2a", 0.9148, 0.2329, 0.0675], ["C", "2a", 0.9182, 0.308, 0.265], ["H", "2a", 0.0075, 0.3751, 0.5232], ["H", "2a", 0.1427, 0.151, 0.082], ["H", "2a", 0.3146, 0.2082, 0.0348], ["H", "2a", 0.4096, 0.0878, 0.0764], ["H", "2a", 0.4127, 0.3115, 0.1072], ["H", "2a", 0.4356, 0.3227, 0.4798], ["H", "2a", 0.5669, 0.1579, 0.0346], ["H", "2a", 0.5817, 0.3546, 0.3645], ["H", "2a", 0.7426, 0.1724, 0.1169], ["H", "2a", 0.7897, 0.282, 0.6497], ["H", "2a", 0.8619, 0.347, 0.3119], ["H", "2a", 0.9984, 0.1262, 0.8677], ["O", "2a", 0.3958, 0.2324, 0.8188], ["O", "2a", 0.7477, 0.3005, 0.5554], ["N", "2a", 0.8301, 0.2233, 0.9232], ["Br", "2a", 0.2068, 0.2875, 0.4997]]}}, "values": {"formation_energy_eV_per_atom": -0.111, "energy_above_hull_meV_per_atom": 265, "cohesive_energy_eV_per_atom": 5.04, "band_gap_eV": 2.26, "gap_is_direct": true, "least_direct_gap_eV": 2.26, "density_g_per_cm3": 1.72, "volume_Å3_per_atom": 9.87, "magnetic_order": "none", "covalent_groups_of_non_metals_per_formula_unit": {"C14H12BrNO2": 1}, "dimensions_of_bonding": 0, "is_polar": true, "nearest_neighbours_Å": {"H–O": 1.02, "C–H": 1.08, "C–N": 1.29, "C–O": 1.34, "C–C": 1.38, "C–Br": 1.9}, "neighbours": {"C1, C2, C3, C7, C8, C9 and C14": "1 H at 1.08 Å and 2 C at 1.38 to 1.41 Å (C–C–C 119 to 121°)", "C4": "2 C at 1.39 Å (121° apart) and 1 Br at 1.90 Å", "C5": "3 H at 1.09 Å and 1 O at 1.42 Å", "C6 and C11": "1 O at 1.34 to 1.36 Å and 2 C at 1.38 to 1.42 Å", "C10": "3 C (1 at 1.41, 1 at 1.42 and 1 at 1.44 Å)", "C12": "1 H at 1.10 Å, 1 N at 1.29 Å and 1 C at 1.44 Å (N–C–C 120°)", "C13": "1 N at 1.39 Å and 2 C at 1.40 Å", "H1, H2, H3, H4, H5, H6, H7, H8, H9, H11 and H12": "1 C at 1.08 to 1.10 Å", "H10": "1 O at 1.02 Å, facing 1 N at 1.58 Å (O–H···N 150°)", "O1": "2 C at 1.36 and 1.42 Å (118° apart)", "O2": "1 H at 1.02 Å and 1 C at 1.34 Å", "N": "2 C at 1.29 and 1.39 Å (122° apart)", "Br": "1 C at 1.90 Å"}, "lowest_mixture_of_other_formulas": [{"formula": "C", "share_of_atoms": 0.433}, {"formula": "H2O", "space_group": "R-3", "share_of_atoms": 0.2, "formation_energy_eV_per_atom": -1.067, "structure_is_from": "the Materials Project"}, {"formula": "NH4Br", "space_group": "P-43m", "share_of_atoms": 0.2, "formation_energy_eV_per_atom": -0.6, "structure_is_from": "the Materials Project"}, {"formula": "CH4", "space_group": "I-43m", "share_of_atoms": 0.167, "formation_energy_eV_per_atom": -0.258, "structure_is_from": "the Materials Project"}], "energy_above_that_mixture_meV_per_atom": 265}, "measured": ["Measured at 296 K: a = 14.068 Å, b = 6.950 Å, c = 6.555 Å and β = 98.26° (Acta Crystallographica C, 2007; COD 2015843). The relaxed volume is 6.6% smaller. In the measured cell, the relaxed fractional coordinates put every atom but H within 0.11 Å of its measured place, and every H within 0.32 Å. A measured place of H is often rough, above all where it was found with X-rays, which hardly see H and put it too near the atom that it is bonded to."], "notes_on_the_results": {"notes": ["DFT reaches this structure both by itself and after a learned potential has taken the relaxation's first steps. No distortion of lower symmetry was looked for, except any that an order of spins or orbitals brings, so the crystal may be unstable against one.", "Its volume ends 7% smaller than in the measured structure from which it began. The calculation leaves out thermal and zero-point expansion.", "The strongest bonds, judged by their lengths, form separate C₁₄H₁₂O₂NBr groups, and the shortest contact between those is H–H at 2.14 Å. Between atoms other than H it is O–Br at 3.06 Å.", "No moments survive from a start with parallel spins.", "The band gap is direct, at the zone-boundary point k = (0.5, 0, 0). The conduction bands are as low at Γ, to within 0.01 eV. Here k is in the reciprocal axes of the conventional cell."]}, "run_times": {"relaxation_and_ground_state": ["The learned potential PET-MAD, first guess at the structure, which DFT may not use (60 atoms): 57 s on 4 vCPUs (AMD EPYC).", "r²SCAN+rVV10 single point, 2 runs (60 atoms, 18 k-points, spin-polarised): 17 to 26 s each on 16 vCPUs (Intel Xeon).", "r²SCAN+rVV10 relaxation, 4 runs (60 atoms): from 11 s (18 k-points, 2 steps) to 38 s (18 k-points, 13 steps) on 16 vCPUs, summing to 92 s.", "r²SCAN+rVV10 single point with band energies, 3 runs (60 atoms, 18 k-points): from 19 s (bands at 25 k-points) to 28 s (bands at 56 k-points) on 16 vCPUs (Intel Xeon), summing to 70 s.", "Together these used 58 vCPU-minutes."]}}